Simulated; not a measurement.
{"formula": "Rh2S2IBr", "space_group": "Cm", "property": "refractive index and optical absorption", "method": {"name": "r²SCAN+rVV10 by independent particles, moved to HSE06's gap, without excitons, local fields, phonons or spin–orbit coupling", "program": "dft", "known_error": "In our tests on 54 crystals with direct gaps over 1.2 eV, it missed the refractive index measured below the gap by 3% on average, while Abbe numbers were about a quarter too high, and absorption near the edge was often only half the measured."}, "notes": ["Local fields would lower the index and the absorption most for light polarised perpendicular to its layers. In our tests on four layered semiconductors, that index less the one within the layers was 0.2 to 0.6 too high, so a large birefringence may be half the real one, and a small one many times too small or of the wrong sign. If p, d or f levels of I form a band edge, spin–orbit coupling mixes them, which can brighten a weak or forbidden transition, though not one that parity forbids, and can shrink the spread between polarisations.", "The onsets share the error of HSE06's gap. In our tests on 13 compounds of Ru, Rh or Os without moments, to which it gave under 2.3 eV, HSE06's gap was always wider than the measured one, by 0.35 eV on average.", "Coordinates of k are in the reciprocal axes of the conventional cell.", "The remaining notes are on the crystal's structure and ground state.", "With spin–orbit coupling a gap in r²SCAN+rVV10 is usually too narrow, so it needn't be nearer the real one than the gap without."], "caution": "Some of these results are doubtful; see the notes after them.", "values": {"refractive_index_at_long_wavelengths": 3.17, "electronic_permittivity": 10.1, "refractive_index_at_589_nm": 4.16, "refractive_index_at_589_nm_by_polarisation": {"at 17° from a": 3.57, "at 12° from c": 4.17, "along b": 4.66}, "birefringence_at_long_wavelengths": 0.61, "birefringence_at_589_nm": 1.093, "abbe_number": null, "onset_of_direct_absorption_at_1_per_μm_eV": 1.78, "onset_above_band_gap_eV": 0.21, "onset_of_direct_absorption_at_10_per_μm_eV": 2.16, "direct_absorption_at_589_nm_per_μm": 7.7, "efficiency_of_an_ideal_solar_cell_0.5_μm_thick_by_direct_absorption_percent": 25.3}, "structure": {"cell": {"a": 13.778, "b": 3.531, "c": 6.424, "beta": 119.65}, "sites": [["Rh", "2a", 0, 0, 0], ["Rh", "2a", 0.4955, 0, 0.4541], ["S", "2a", 0.5935, 0, 0.2535], ["S", "2a", 0.8975, 0, 0.1983], ["I", "2a", 0.134, 0, 0.7981], ["Br", "2a", 0.375, 0, 0.6707]], "relaxed_in": "r²SCAN+rVV10", "starting_structure": "a calculated one from the Open Quantum Materials Database"}, "ground_state": {"method": "r²SCAN+rVV10", "program": "dft", "energy_above_hull_meV_per_atom": 65, "magnetic_order": "none"}, "notes_on_the_results": {"notes": ["Every transition is moved up by 0.77 eV, which makes the least direct gap 1.61 eV, as in HSE06. The band gap in HSE06 is 1.57 eV, and without phonons nothing is absorbed between the two.", "The transition across r²SCAN+rVV10's least direct gap, at the zone-boundary point k = (1, 0, −0.5), is weak: its Kane energy 2|p|²/m is 0.06 eV, as a mean over polarisations. The first transition at that point whose mean Kane energy is 1 eV or more lies 0.97 eV higher.", "Some polarisation reaches 1 per μm at 1.66 eV, and at 1.81 eV all of them do, a spread of 0.15 eV. The first polarisation lies at 54° from a and the last at 8° from c, 73° apart.", "Up to 9 eV, the mean ε₂, smoothed by 0.1 eV, has peaks of 14 at 3.0 eV and 5.2 at 8.2 eV.", "Light of 589 nm lies above the direct gap, so the index there is the real part of a complex one, which we haven't tested and which can change fast with the wavelength. The mean index rises by 0.1181 from 656 to 486 nm, for an Abbe number of 26.8, which doesn't count, since the crystal absorbs at or near those wavelengths.", "Sunlight (AM1.5G) offers 26.5 mA/cm² above the band gap of 1.57 eV, of which a film 500 nm thick on a mirror, with no reflection at its front, absorbs 21.7. With only the radiative loss of a perfect absorber with that gap, a film's efficiency would be 25.3%.", "Spin–orbit coupling, which is left out, narrows the least direct gap by 0.21 eV, and may move the onsets by as much. The absorption at 589 nm could then be much stronger.", "The remaining notes are on the crystal's structure and ground state.", "In our tests on compounds of Rh, Ir, Pd, Pt or Au with oxygen or a halogen, so narrow a gap in r²SCAN+rVV10 was typically 45 to 65% narrower than HSE06's, which may itself be too wide."]}, "run_times": {"this_property": ["HSE06 single point with band energies (6 atoms, 135 k-points, bands at 11 k-points): 45 s on 16 vCPUs (Intel Xeon).", "r²SCAN+rVV10 single point with independent-particle optics (6 atoms, 240 k-points, 60-point k-mesh for the optics, 71 bands, k·p interpolation between the k-points): 64 s on 4 vCPUs (Intel Xeon).", "r²SCAN+rVV10 single point with independent-particle optics (6 atoms, 240 k-points, 1 k-point for the optics, 20 empty bands): 61 s on 4 vCPUs (Intel Xeon).", "Together these used 20 vCPU-minutes."]}}